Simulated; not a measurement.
{"property": "migration barrier, by several methods", "host": "BAs", "host_structure": "zinc-blende", "defect": "interstitial C", "charge": -2, "unpaired_electrons": 0, "definition": "The highest point of the lowest path that was found on which the guest can travel without end in at least one direction, counted from the defect's lowest form (a form is a relaxed local minimum), at a fixed charge and spin. As for diffusion in equilibrium, the path needn't pass through that form, though a guest that starts there has to get out of it first. The guest may take a host atom's site while that atom stays beside it (within 3.3 Å for the lowest form, unless the path has a lower one, and about 4.7 Å on the way, or 0.3 Å more in the larger cell). It leaves out the energy to form the defect, and any trapping at others. That path is r²SCAN's, for travel at least along [0 0 1], by a path that became the lowest only with the final single points. A rough first look in r²SCAN tried the charges +4, +2, 0 and −2, and set aside +4, for which it had no lowest form that held its carriers. This one was taken as the lowest of the rest over part of the gap. It needn't be the stable one at a given Fermi level.", "in_every_method": "The structures are r²SCAN's, in fixed supercells on the host's r²SCAN lattice, and the other methods' values are at those. A method shares the doubts of those that it builds on. There is no zero-point, thermal or spin–orbit term, and the two functionals have no added dispersion term. The values are for supercells with no spin polarisation, and a state with opposite moments on two parts of the defect can be lower. A charged cell has a uniform background, and no correction, which would nearly cancel in a barrier.", "check_against_measurements": "Only the two functionals were set against measurements of anything like this defect. The search can miss a lower form or path, which no later method would mend, and a measured barrier can include trapping or be along a harder direction.", "methods": [{"method": "r²SCAN", "program": "dft", "how": "Plane-wave PAW DFT, on the host's r²SCAN lattice, with the supercell fixed and all atoms free. Forms were relaxed from many starts and joined by climbing-image elastic bands, in r²SCAN at 420 eV, in 64 sites with 2×2×2 k-points. The search then went on from its low forms and hops in 216 sites with one mean-value k-point. In all it took 108 relaxations and 102 bands in r²SCAN. r²SCAN's barrier is from single points on the deciding structures, at 520 eV with 2×2×2 k-points. Those runs were made earlier, and aren't among the times below.", "known_error": "It missed 10 loosely measured barriers of interstitials, most in nitrides, by 0.43 eV on average (at worst 1.15 too low).", "barrier_eV": 1.43}, {"method": "HSE06", "program": "dft", "how": "r²SCAN's value, plus the change from r²SCAN to HSE06 in self-consistent single points, in 64 sites at 520 eV with 2×2×2 k-points.", "known_error": "With its own structures it did about as well as r²SCAN on those.", "doubts": ["Some of these results are doubtful; see the notes after them."], "barrier_eV": 1.56, "notes_on_the_results": {"doubts": ["In earlier runs, with structures that HSE06 relaxed itself, its barrier was 1.44 eV, so r²SCAN's may not suit this or the later methods."]}}, {"method": "RPA+ on r²SCAN's orbitals", "program": "dft", "how": "r²SCAN's value, plus the change from r²SCAN to exact exchange with random-phase correlation and a local short-range correction, evaluated once on r²SCAN's orbitals. That is for the whole cell of 64 sites at 500 eV, without the cores' correlation, at the one k-point (½, ½, 0).", "known_error": "It wasn't checked on this sort of defect, and was no nearer than r²SCAN to other guests' measured barriers. Another k-point moved its change by up to 0.24 eV in a test with a small gap, and by 0.03 or less in four others.", "doubts": ["Some of these results are doubtful; see the notes after them."], "barrier_eV": 1.41, "each_run_with_its_scf": ["12.3 minutes on 32 vCPUs, with 18 GiB", "13.3 minutes on 32 vCPUs, with 18 GiB"], "notes_on_the_results": {"doubts": ["r²SCAN's gap at that k-point is only 0.44 eV in one structure, and the RPA is unsure at small gaps.", "r²SCAN's own value at that k-point differs by 0.54 eV from that with the cell's usual sampling, so the defect's levels disperse or its state differs."]}}, {"method": "RPA+ on HSE06's orbitals", "program": "dft", "how": "HSE06's value, plus the change from HSE06 to exact exchange with random-phase correlation and a local short-range correction, evaluated once on HSE06's orbitals. That is for the whole cell of 64 sites at 500 eV, without the cores' correlation, at the one k-point (½, ½, 0).", "known_error": "It wasn't checked on this sort of defect, and was no nearer than r²SCAN to other guests' measured barriers. Other k-points moved its change by up to 0.05 eV in five hops in Si and Ge.", "doubts": ["Some of these results are doubtful; see the notes after them."], "barrier_eV": 1.47, "each_run_with_its_scf": ["15.1 minutes on 32 vCPUs, with 21 GiB", "14.1 minutes on 32 vCPUs, with 21 GiB"], "notes_on_the_results": {"doubts": ["HSE06's own value at that k-point differs by 0.49 eV from that with the cell's usual sampling, so the defect's levels disperse or its state differs.", "The program warned of gap_may_close, as given below."]}}, {"method": "CCSD(T) embedded in RPA+", "program": "dft", "how": "The value in RPA+ on HSE06's orbitals, plus the change when coupled cluster with singles, doubles and perturbative triples replaces it for 78 electrons on and around 1 C, 4 B and 4 As, in the same cell and at the same k-point. It keeps about 8 to 11 virtual natural orbitals for each occupied one, with an MP2 correction for more. The rest of the crystal stays in RPA+.", "known_error": "It wasn't checked on this sort of defect, and was no nearer than r²SCAN to other guests' measured barriers. A larger region or more virtual orbitals moved it by up to 0.03 eV in five simple closed-shell hops.", "doubts": ["Some of these results are doubtful; see the notes after them."], "barrier_eV": 1.4, "each_run_with_its_scf_and_rpa": ["71.3 minutes on 32 vCPUs, with 39 GiB", "71.1 minutes on 32 vCPUs, with 39 GiB"], "notes_on_the_results": {"doubts": ["The region's orbitals weren't clearly set apart from the rest in both structures, so the two regions may not be alike.", "The program warned of embedding_orbital_count_uncertain and gap_may_close, as given below."]}}], "warnings_in_those_runs": {"gap_may_close": "In an SCF for embedding: The band gap may be spurious or overestimated because this calculation uses exact exchange with too few k-points.", "correlation_precision": "With these settings, the correlated method runs partly below double precision.", "embedding_orbital_count_uncertain": "The ccsd_t region doesn't have a well-defined number of occupied orbitals, so its energy can jump between runs."}, "structures": {"about": "r²SCAN's places in the smaller cell, in Å, of the atoms near the change, at the minimum and then at the saddle, where like atoms are paired by nearness. The saddle needn't lie beside the minimum, so the arrows needn't show a single hop, and an atom's periodic image may be nearer to the guest than the place that is shown. A star marks CCSD(T)'s region.", "unit_cell_ang": [[4.784, 0.0, 0.0], [0.0, 4.784, 0.0], [0.0, 0.0, 4.784]], "supercell_ang": [[0.0, 0.0, 9.568], [9.568, 0.0, 0.0], [0.0, 9.568, 0.0]], "atoms": ["C* 0.00 0.00 0.00 → 1.00 -0.32 0.24", "B* 1.03 -1.04 0.35 → 1.36 -1.72 0.39", "As* -0.31 0.31 -1.76 → -0.10 0.25 -1.11", "B* -1.02 1.01 0.48 → -1.29 1.30 0.14", "As* 2.41 0.01 1.43 → 2.37 0.18 1.37", "As* -0.02 -2.42 1.43 → -0.04 -2.59 1.44", "As* 2.27 -2.27 -1.00 → 2.43 -2.54 -1.05", "B* 1.28 1.26 -2.46 → 1.17 1.28 -2.29", "B* -1.27 -1.28 -2.46 → -1.18 -1.17 -2.19", "As -2.48 -0.02 -3.52 → -2.39 0.01 -3.41", "As 0.01 2.47 -3.52 → -0.02 2.43 -3.46", "As 0.00 2.44 1.46 → -0.03 2.42 1.37", "As -2.45 -0.01 1.46 → -2.38 0.00 1.34", "B 1.22 1.23 2.62 → 1.19 1.28 2.62", "As -2.30 2.29 -0.97 → -2.46 2.45 -1.03", "B 3.52 -3.53 0.15 → 3.62 -3.65 0.16", "B 1.17 -3.61 2.57 → 1.17 -3.68 2.62", "B 3.60 -1.18 2.57 → 3.51 -1.17 2.49", "B 3.56 1.19 0.17 → 3.62 1.26 0.16", "B -1.24 -1.23 2.61 → -1.17 -1.21 2.52", "B -1.22 1.21 -4.65 → -1.20 1.19 -4.63", "B -1.20 -3.57 0.17 → -1.25 -3.65 0.18", "B 1.17 -3.56 -2.22 → 1.19 -3.63 -2.26", "As 2.44 0.01 -3.49 → 2.36 0.00 -3.41", "As -0.01 -2.45 -3.49 → 0.00 -2.38 -3.40", "As 2.34 2.35 -1.05 → 2.38 2.42 -1.04"]}, "run_times": ["r²SCAN single point, in the DFT code, 2 runs (65 atoms): 15 s each on 16 vCPUs (AMD EPYC).", "HSE06 single point, in the DFT code, 2 runs (65 atoms): 77 to 82 s each on 16 vCPUs (AMD EPYC).", "RPA+ single point on r²SCAN's orbitals, in the DFT code, 2 runs (65 atoms): 739 to 801 s each on 32 vCPUs (AMD EPYC).", "RPA+ single point on HSE06's orbitals, in the DFT code, 2 runs (65 atoms): 848 to 908 s each on 32 vCPUs (AMD EPYC).", "CCSD(T) within RPA+ single point on HSE06's orbitals, in the DFT code, 2 runs (65 atoms): 4,269 to 4,281 s each on 32 vCPUs (AMD EPYC)."]}